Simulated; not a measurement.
{"formula": "Sr2SnS5", "space_group": "P2_12_12", "property": "relaxed structure and formation energy", "method": {"name": "r²SCAN", "program": "dft", "known_error": "On compounds other than oxides and halides in our tests, it missed measured formation enthalpies by 0.06 eV per atom and volumes by 1.6% on average. Its competing phases and elements may have used any of our builds. Put on one zero, their energies agreed within 0.13 meV per atom in nine of ten, but about one magnetic run in fifty ended in another state."}, "notes": ["A learned potential took the relaxation's first steps, and DFT finished it. No distortion of lower symmetry was looked for, except any that an order of spins or orbitals brings, so the crystal may be unstable against one.", "The values with spin–orbit coupling rest on a further run, with no atom moved. All the others leave it out.", "The hull is built from a list of measured and predicted phases of these elements, in the same method. Most of those were relaxed by a learned potential and then loosely by DFT, which in a few left the potential's cell as it was.", "A label such as Sr1 counts that element's sites, in the structure's order.", "The gap in r²SCAN is typically 20 to 30% too narrow, by our tests."], "caution": "Some of these results are doubtful; see the notes after them.", "structure": {"cell": {"a": 11.652, "b": 15.9, "c": 8.354}, "sites": [["Sr", "4c", 0.1143, 0.1775, 0.2452], ["Sr", "4c", 0.1193, 0.1787, 0.7462], ["Sr", "4c", 0.2449, 0.4299, 0.2539], ["Sr", "4c", 0.2499, 0.4273, 0.7546], ["Sn", "4c", 0.0542, 0.6066, 0.9884], ["Sn", "4c", 0.0895, 0.6708, 0.5103], ["S", "2a", 0, 0, 0.1324], ["S", "2a", 0, 0, 0.6419], ["S", "2b", 0, 0.5, 0.2077], ["S", "2b", 0, 0.5, 0.7776], ["S", "4c", 0.0543, 0.8983, 0.9954], ["S", "4c", 0.0558, 0.8996, 0.5007], ["S", "4c", 0.1182, 0.325, 0.5022], ["S", "4c", 0.1247, 0.733, 0.773], ["S", "4c", 0.1277, 0.3187, 0.0033], ["S", "4c", 0.1313, 0.7461, 0.2686], ["S", "4c", 0.2446, 0.0727, 0.9908], ["S", "4c", 0.2431, 0.5697, 0.5092]], "relaxed_in": "r²SCAN", "before_relaxation": {"source": "a guess, made by putting other elements into another crystal's structure, and relaxing or resizing it with learned potentials", "space_group": "P2_12_12", "cell": {"a": 11.648, "b": 15.958, "c": 8.347}, "sites": [["Sr", "4c", 0.1143, 0.1775, 0.2455], ["Sr", "4c", 0.1189, 0.1787, 0.7467], ["Sr", "4c", 0.2444, 0.43, 0.2534], ["Sr", "4c", 0.2494, 0.4267, 0.7538], ["Sn", "4c", 0.0546, 0.6065, 0.9886], ["Sn", "4c", 0.0896, 0.6697, 0.51], ["S", "2a", 0, 0, 0.1315], ["S", "2a", 0, 0, 0.6412], ["S", "2b", 0, 0.5, 0.2081], ["S", "2b", 0, 0.5, 0.7777], ["S", "4c", 0.0551, 0.8983, 0.9959], ["S", "4c", 0.056, 0.8997, 0.5005], ["S", "4c", 0.1186, 0.3244, 0.5019], ["S", "4c", 0.1249, 0.7325, 0.7726], ["S", "4c", 0.1274, 0.3183, 0.0037], ["S", "4c", 0.1316, 0.7452, 0.2678], ["S", "4c", 0.2439, 0.0724, 0.9925], ["S", "4c", 0.2437, 0.569, 0.5082]]}}, "values": {"formation_energy_eV_per_atom": -1.46, "energy_above_hull_meV_per_atom": 0, "cohesive_energy_eV_per_atom": 4.16, "band_gap_eV": 1.65, "gap_is_direct": true, "least_direct_gap_eV": 1.65, "density_g_per_cm3": 3.9, "volume_Å3_per_atom": 24.18, "magnetic_order": "none", "formation_energy_with_spin_orbit_eV_per_atom": -1.458, "band_gap_with_spin_orbit_eV": 1.65, "least_direct_gap_with_spin_orbit_eV": 1.65, "dimensions_of_bonding": 3, "is_polar": false, "nearest_neighbours_Å": {"S–S": 2.08, "Sn–S": 2.4, "Sr–S": 3.02}, "neighbours": {"Sr1, Sr2, Sr3 and Sr4": "9 S at 3.02 to 3.49 Å", "Sn1": "5 S at 2.41 to 2.82 Å [SnS₅ square pyramid; 1 more S at 3.35 Å]", "Sn2": "4 S at 2.40 to 2.44 Å [SnS₄, with angles of 99, 100, 121 and 140°]", "S1 and S2": "2 S at 2.08 to 2.09 Å (111 to 113° apart) and 4 Sr at 3.26 to 3.29 Å", "S3 and S4": "2 Sn at 2.52 to 2.57 Å (89 to 92° apart) and 2 Sr at 3.09 to 3.14 Å", "S5 and S6": "1 S at 2.08 to 2.09 Å and 4 Sr at 3.11 to 3.17 Å", "S7, S9, S11 and S12": "1 Sn at 2.41 to 2.43 Å and 4 Sr at 3.02 to 3.18 Å", "S8": "2 Sn at 2.44 and 2.82 Å (104° apart) and 3 Sr (1 at 3.17, 1 at 3.18 and 1 at 3.49 Å)", "S10": "1 Sn at 2.40 Å and 3 Sr (1 at 3.10, 1 at 3.12 and 1 at 3.20 Å)"}, "shortest_distances_of_other_pairs_Å": {"Sn–Sn": 3.62, "Sr–Sn": 3.94}, "lowest_mixture_of_other_formulas": [{"formula": "Sr2SnS4", "space_group": "Pnma", "share_of_atoms": 0.875, "formation_energy_eV_per_atom": -1.646, "structure_is_by_analogy": true}, {"formula": "S", "share_of_atoms": 0.125}], "energy_above_that_mixture_meV_per_atom": -20}, "measured": ["Measured on Sr2SnS5 (monoclinic): band gap 2.38 eV.", "Measured on Sr2SnS5 (orthorhombic): density 3.88 g/cm³ (directly measured, not X-ray)."], "notes_on_the_results": {"notes": ["Its formula gives only the ratio of its atoms. Judged by their distances, some form S3 groups.", "Through their 9 S, Sr1 and Sr2 each share faces with 5 Sr, edges with 3 Sn, and corners with 9 Sr and 1 Sn. Through its 9 S, Sr3 shares faces with 5 Sr, edges with 2 Sn, and corners with 8 Sr and 4 Sn. Through its 9 S, Sr4 shares faces with 5 Sr, edges with 2 Sn, and corners with 8 Sr and 3 Sn. Through its 5 S, Sn1 shares edges with 6 Sr and 1 Sn, and corners with 3 Sr and 1 Sn (Sn–S–Sn 104°). Through its 4 S, Sn2 shares edges with 4 Sr, and corners with 6 Sr and 1 Sn (Sn–S–Sn 104°).", "The formation energy is relative to fcc Sr (ferromagnetic in r²SCAN, unlike the real metal; the moments lower that metal by about 8 meV per Sr atom), grey Sn and orthorhombic S₈.", "The Sr₂SnS₄ in the mixture lies 16 meV per atom below a measured form, which is in space group Ama2 (COD 1536641).", "Learned potentials relaxed some other structures of this formula and put them higher, and DFT didn't calculate them, so one may still be lower.", "The relaxed crystal is itself among the listed phases, one built by analogy with a form of Sr₂SnSe₅.", "No moments survive from a start with parallel spins.", "The band gap is direct, at Γ."]}, "run_times": {"relaxation_and_ground_state": ["The learned potential PET-MAD, first guess at the structure, which DFT may not use (64 atoms): 14 s on 4 vCPUs (AMD EPYC).", "r²SCAN single point, 2 runs (64 atoms): 30 s (8 k-points, spin-polarised) and 32 s (36 k-points) on 16 vCPUs (AMD EPYC).", "r²SCAN single point (64 atoms, 4 k-points): 68 s on 4 vCPUs (Intel Xeon).", "r²SCAN relaxation (64 atoms, 8 k-points, 7 steps): 64 s on 16 vCPUs (Intel Xeon).", "r²SCAN single point with band energies, 2 runs (64 atoms, 8 k-points): 16 s (bands at 4 k-points) and 48 s (bands at 33 k-points) on 16 vCPUs (AMD EPYC).", "r²SCAN+SOC single point with band energies (64 atoms, 4 k-points, bands at 12 k-points): 5.0 min on 16 vCPUs (Intel Xeon).", "Together these used 2.3 vCPU-hours."]}}